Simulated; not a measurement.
{"formula": "RbLiMnI4", "space_group": "I-4", "property": "band gap", "method": {"name": "HSE06, without phonons or spin–orbit coupling, but for the values that name the coupling", "program": "dft"}, "notes": ["Whether the gap is direct is judged in the zone of the magnetic cell, which is twice as large as the crystal's primitive cell and folds its bands.", "Excitations within a partly filled d shell can absorb light far below this gap.", "That is with the moments along c, and is only an estimate, since a magnet's band edges may be other states in the two methods.", "The remaining notes are on the crystal's structure and ground state.", "r²SCAN+U+rVV10 can choose the wrong magnetic order, or give one to a crystal that really has none."], "structure": {"cell": {"a": 7.898, "c": 9.207}, "sites": [["Rb", "2a", 0, 0, 0], ["Li", "2b", 0, 0, 0.5], ["Mn", "2c", 0, 0.5, 0.25], ["I", "8g", 0.1873, 0.2251, 0.3428]], "relaxed_in": "r²SCAN+U+rVV10 (U = 1.7 eV on Mn)", "starting_structure": "a calculated one from the Alexandria database"}, "values": {"band_gap_eV": 4.07, "gap_type": "indirect, but nearly direct", "least_direct_gap_eV": 4.08, "band_gap_with_spin_orbit_eV": 3.92, "sizes_of_the_largest_moments_within_atomic_spheres_μB": {"Mn": 4.56}}, "ground_state": {"method": "r²SCAN+U+rVV10", "program": "dft", "energy_above_hull_meV_per_atom": 57, "band_gap_eV": 3.45, "band_gap_with_spin_orbit_eV": 3.3, "magnetic_order": "antiferromagnetic"}, "notes_on_the_results": {"notes": ["The gap with spin–orbit coupling is HSE06's, less the 0.15 eV that the coupling takes from the gap in r²SCAN+U+rVV10 on this structure.", "The remaining notes are on the crystal's structure and ground state.", "The spins lie 7.2 Å or more apart and hardly couple, so they would be paramagnetic at all but the lowest temperatures."], "on_the_method": {"known_error": "We have no test on such salts of divalent manganese, and in our tests on ten ionic halides without moments, to which it gave 4 to 6 eV, HSE06 was 1.1 to 2.6 eV narrower than the measured band gap."}}, "run_times": {"this_property": ["HSE06 single point with band energies (14 atoms, 8 k-points, bands at 4 k-points, spin-polarised): 2.3 min on 16 vCPUs (Intel Xeon)."]}}